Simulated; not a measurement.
{"formula": "MgMnGe", "space_group": "Pnma", "property": "magnetic ground state among collinear orders", "method": {"name": "r²SCAN", "program": "dft", "known_error": "On metals of V to Ni other than oxides and halides in our tests, it told rightly whether a magnet has a net moment or is an antiferromagnet in 82 of 96, made strong magnets' net moments 14% too large on average, and gave moments to 13 of 22 that have no magnetic order. Its competing phases and elements may have used any of our builds. Put on one zero, their energies agreed within 0.13 meV per atom in nine of ten, but about one magnetic run in fifty ended in another state."}, "notes": ["The moments are spins alone, and a site's is that within a sphere whose radius is about 0.4 of its atom's shortest bond.", "Plain r²SCAN's moments in the antiferromagnetic metals that we tested were about right where the measured ones are large, but 1 to 2 μB too high where those are about 2 μB or less. Plain r²SCAN also gives moments, small or large, to many metals that have no magnetic order.", "r²SCAN's large moments on Mn made several metals' volumes over 5% too large in our tests."], "caution": "Some of these results are doubtful; see the notes after them.", "values": {"magnetic_order": "antiferromagnetic", "kind_of_order_is_decided_in_this_method": true, "net_moment_μB_per_formula_unit": 0.0, "site_moments_μB": {"Mn": [3.71, -3.71]}, "list_of_orders": [{"order": "the ground state's order (spins opposed in all of the Mn–Mn pairs at 2.90 Å, none at 4.49 Å and none at 5.81 Å)", "energy_meV_per_magnetic_atom": -150}, {"order": "spins opposed in half of the Mn–Mn pairs at 2.90 Å, all at 4.49 Å and none at 5.81 Å", "energy_meV_per_magnetic_atom": -131}, {"order": "spins opposed in half of the Mn–Mn pairs at 2.90 Å, all at 4.49 Å and all at 5.81 Å", "energy_meV_per_magnetic_atom": -119}, {"order": "spins opposed in half of the Mn–Mn pairs at 2.90 Å, half at 4.49 Å and half at 5.81 Å", "energy_meV_per_magnetic_atom": -111}, {"order": "parallel spins", "energy_meV_per_magnetic_atom": 0}]}, "structure": {"cell": {"a": 6.791, "b": 4.081, "c": 7.572}, "sites": [["Mg", "4c", 0.0255, 0.25, 0.176], ["Mn", "4c", 0.1356, 0.25, 0.5595], ["Ge", "4c", 0.2648, 0.25, 0.8758]], "relaxed_in": "r²SCAN", "starting_structure": "a guess, made by putting other elements into another crystal's structure, and relaxing or resizing it with learned potentials"}, "ground_state": {"method": "r²SCAN", "program": "dft", "energy_above_hull_meV_per_atom": 36}, "notes_on_the_results": {"notes": ["By their coarse meshes of k-points, the list's energies can be several meV off.", "The crystal lies 36 meV per atom above another structure of this formula, a measured one (COD 1539680) in space group P4/nmm.", "Spins are opposed in all of the Mn–Mn pairs at 2.89 Å and in none at 4.08 Å. The spins form alternating (010) layers, 2.0 Å apart.", "This is the lowest state found from 12 collinear starts. The list's distances and energies, per Mn, are from rougher runs with fewer k-points, on the structure relaxed from parallel spins. With the two compared states relaxed and with the full k-points, this state lies 157 meV per Mn below parallel spins. The list leaves out further states, from −92 up."]}}